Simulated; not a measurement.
{"formula": "Y4SbAs2Te", "space_group": "P2/m", "property": "Bader charges", "method": {"name": "r²SCAN+rVV10, with Bader's analysis of the density", "program": "our DFT code", "known_error": "In our tests on over 100 crystals, our DFT code's and VASP's mean charges of an element differed by 0.01 e in the median, and by about 0.3 e at most, in perchlorates, where our DFT code's match a calculation with all the electrons."}, "notes": ["A Bader charge is not an oxidation state: in a salt it's usually smaller, and in an alloy it also counts how the atoms share the space.", "Our own script averages the atoms' charges, and gives any maximum of the density on a bond between two like atoms of a non-metal or metalloid to those atoms.", "Electrons between the atoms, as in an electride, count as an atom's unless the density has a maximum there.", "The values leave out spin–orbit coupling."], "values": {"mean_charges_e": {"Y": 1.76, "Sb": -1.76, "As": -1.93, "Te": -1.43}, "mean_basin_volumes_Å3": {"Y": 16.2, "Sb": 40.6, "As": 34.5, "Te": 39.5}}, "structure": {"cell": {"a": 7.294, "b": 4.206, "c": 7.378, "beta": 109.15}, "sites": [["Y", "2m", 0.2373, 0, 0.7255], ["Y", "2n", 0.2531, 0.5, 0.2705], ["Sb", "1a", 0, 0, 0], ["As", "1f", 0, 0.5, 0.5], ["As", "1g", 0.5, 0, 0.5], ["Te", "1e", 0.5, 0.5, 0]], "relaxed_in": "r²SCAN+rVV10", "starting_structure": "a calculated one from the Alexandria database"}, "ground_state": {"method": "r²SCAN+rVV10", "program": "our DFT code", "energy_above_hull_meV_per_atom": 10, "magnetic_order": "none"}, "run_times": {"this_property": ["Our DFT code, r²SCAN+rVV10 single point with Bader charges (8 atoms, 420 k-points): 15 s on 16 vCPUs (AMD EPYC)."]}}